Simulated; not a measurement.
{"material": "amorphous SiO₂/largely crystalline HfO₂ with an oxide layer of 75% Tb and 25% Ti", "family": "dipole layers between amorphous silica and largely crystalline hafnia", "design": {"dopant": "Ti", "codopant": "Tb", "share": 75}, "added_cations_1e14_per_cm2": {"Tb": 5.44, "Ti": 1.81}, "method": "Learned potentials made this structure. NEP89 quenched the two films, and PET-MAD relaxed them, and then, with every mass set to 25 u, melted the middle of the stack at 5000 K, held it at 3200 K for 4.5 ps, cooled it to 1400 K in 9 ps and then to 100 K, and relaxed it. r²SCAN in our DFT code at 500 eV (PAW, Γ point, dipole correction) then relaxed it for up to 12 steps, towards 0.12 eV/Å. Atoms tagged 0 stayed where the potentials put them, and those tagged 2 moved as one body. The undoped stacks' and crystalline oxides' values were calculated beforehand in our DFT code, with the same PAW files. A threshold shift is the vacuum step of a blank, which is the same stack with a layer of HfO₂, less this stack's. The learned potential is poor for open 4f shells, so it melted Y in place of Tb, and only the DFT relaxation tells the two apart. There Tb is trivalent, with its 4f electrons held in the core, so their levels are left out of the gap.", "check_against_measurements": "This method missed its check: for six elements, differences between mean shifts were 0.32 V off, where 0.25 was allowed and predicting no change gives 0.44. That supports a large change's direction, and not its size. The other quantities are unchecked. No measured shift was compared for Tb. Measured with Ti alone, in other stacks: about +0.25 V for 1 nm of its oxide (Maeng et al., Applied Physics Letters 96, 082905, 2010).", "limits": "There is no silicon channel, gate metal or fixed charge, and the layer was put at the interface by hand. The potentials have no explicit long-range electrostatics. PET-MAD's energies favour large dipoles more than r²SCAN's do, so it probably exaggerates differences between layers. The slab's free faces can set its gap. The melt's height is fixed by an assumed volume for each oxide, which the added thickness mostly repeats.", "note": "This is one small glass. Its step scatters from glass to glass by 0.6 to 1.2 V, depending on the layer, so only the mean of many is a prediction. A state's shares are as our DFT code divides it among the atoms, and another division would give other shares.", "caution": "Some of these results are doubtful; see the notes after them.", "zero_of_the_shifts": "The blank only adds HfO₂ to HfO₂, which should shift nothing, yet its vacuum step lies 0.26 ± 0.05 V from that of the stack with no layer, for an unknown cause. So the zero of these shifts is unsure by about that much, and those from the blank were mostly more negative than the measured ones. This layer's mean shift is negative from the blank and positive from the stack with no layer, so the calculation doesn't show which way it moves a threshold.", "threshold_shift_of_all_cells_V": {"mean": -0.257, "standard_error": 0.068, "cells": 128, "mean_from_the_stack_with_no_layer": 0.008}, "r2SCAN": {"vacuum_step_hafnia_less_silica_eV": -0.741, "slab_gap_eV": 2.995, "highest_filled_state_shares": {"O": 0.95, "Si": 0.0, "Hf": 0.05, "Tb": 0.0, "Ti": 0.0}, "lowest_empty_state_shares": {"O": 0.21, "Si": 0.01, "Hf": 0.02, "Tb": 0.01, "Ti": 0.74}, "threshold_shift_V": -0.361, "largest_force_left_eV_per_angstrom": 0.09, "dopants": {"Tb": {"effective_coordination_number": 5.32, "oxygen_bond_angstrom": 2.263, "share_of_its_oxygens_on_Si": 0.56, "share_of_its_oxygens_on_Hf": 0.48}, "Ti": {"effective_coordination_number": 4.74, "oxygen_bond_angstrom": 1.881, "share_of_its_oxygens_on_Si": 0.27, "share_of_its_oxygens_on_Hf": 0.73}}, "Si_O_Si_bridges": 41, "oxygens_on_one_Si": 14, "O_O_bonds": 0}, "structure_from_the_learned_potentials": {"cell_angstrom": [10.5, 10.5, 29.0], "elements": "O Si O Si O O Si Si O Si O Si O O O O Si O O O O Si Si O O O Si O O O O O Si O O O O Si O O O O Si O O Si Si Si O O O Si O O Si O O O O O O Si Si O O O O O Si Si Si Si O O O O O Hf O Hf O Hf O O O O Hf O O O Hf O O O Hf Hf O O O O O Hf O O O Hf O O O O O Hf Hf Hf Hf Hf Hf O O Hf O O O O Hf Hf O Hf O O Hf O Hf O O O O Hf Hf Hf O O O O O Tb Ti O O O Tb O O O Ti O Tb Tb Tb O O O Tb O O", "tags": "110001111000001110101000011001101010100010010100000011001001111111111100121211121111221212211211111221221222122112122122212212122222111122121211111111111111111111111", "positions_angstrom": [[3.633, 3.219, 12.182], [6.992, 2.467, 11.252], [5.775, 4.204, 5.533], [0.482, 7.724, 6.177], [7.397, 4.171, 7.543], [2.674, 3.653, 9.94], [5.718, 10.344, 10.946], [3.741, 7.215, 11.526], [6.69, 3.592, 12.467], [7.151, 4.893, 6.096], [1.87, 5.605, 8.412], [2.647, 4.184, 8.422], [4.549, 8.046, 6.434], [10.038, 4.964, 7.408], [7.04, 2.743, 9.668], [7.381, 5.572, 10.381], [5.887, 5.987, 9.888], [0.224, 9.252, 5.632], [7.975, 7.828, 9.817], [6.677, 8.81, 7.547], [5.7, 1.437, 11.467], [1.114, 0.074, 6.085], [10.056, 5.0, 5.777], [2.691, 8.866, 8.338], [0.391, 0.531, 7.453], [5.014, 4.657, 10.264], [2.903, 4.86, 15.422], [0.072, 7.45, 7.752], [1.223, 1.496, 5.304], [10.007, 5.974, 9.832], [0.294, 2.569, 11.733], [8.544, 4.627, 5.272], [2.901, 9.486, 9.826], [0.797, 4.043, 5.296], [3.067, 5.74, 11.641], [3.434, 2.932, 5.588], [6.933, 10.187, 9.904], [5.918, 7.465, 7.066], [4.088, 4.281, 7.687], [10.306, 6.548, 5.294], [1.382, 7.717, 13.913], [8.363, 1.619, 7.638], [0.286, 5.98, 8.433], [8.265, 1.688, 11.818], [2.669, 10.062, 6.138], [7.486, 3.961, 13.94], [9.507, 0.617, 8.26], [7.537, 9.067, 8.893], [5.611, 6.534, 8.358], [2.092, 7.518, 6.125], [8.942, 9.605, 8.365], [4.738, 3.371, 6.491], [3.241, 1.029, 13.783], [9.769, 1.118, 9.776], [7.131, 2.637, 8.028], [1.788, 3.089, 7.55], [9.189, 6.806, 12.102], [5.706, 2.26, 7.261], [6.842, 6.506, 6.129], [3.968, 7.748, 13.061], [4.452, 9.957, 10.058], [9.804, 1.352, 11.384], [2.917, 7.669, 14.37], [5.199, 7.137, 10.838], [1.066, 10.368, 15.274], [2.7, 8.188, 10.813], [5.846, 9.549, 12.341], [2.033, 0.21, 10.294], [3.638, 4.333, 11.055], [8.683, 6.578, 10.602], [1.808, 2.898, 5.912], [3.081, 8.616, 6.772], [7.68, 2.59, 17.414], [1.961, 8.97, 23.724], [8.681, 5.399, 19.803], [5.461, 8.968, 23.719], [5.635, 0.26, 14.914], [0.023, 6.396, 19.572], [7.221, 0.163, 18.051], [3.712, 2.57, 23.286], [2.739, 4.812, 17.101], [4.421, 1.581, 18.952], [10.331, 0.161, 18.034], [9.064, 8.077, 19.857], [3.714, 4.04, 21.895], [7.213, 4.038, 21.904], [7.671, 1.709, 19.518], [1.97, 6.527, 23.668], [7.75, 5.231, 17.348], [0.211, 4.043, 21.907], [7.211, 2.566, 23.29], [6.497, 8.126, 14.859], [5.477, 10.446, 20.062], [8.961, 6.526, 23.675], [3.866, 8.984, 19.611], [0.149, 9.523, 19.562], [3.168, 3.142, 19.085], [8.77, 0.031, 20.128], [1.771, 5.232, 19.93], [1.965, 3.718, 23.715], [7.215, 1.313, 21.704], [7.367, 9.107, 19.363], [3.72, 6.568, 21.709], [0.204, 1.317, 21.709], [10.205, 3.041, 16.914], [5.464, 5.157, 22.192], [0.209, 9.288, 21.91], [7.214, 6.566, 21.713], [9.037, 4.129, 13.83], [3.71, 9.288, 21.903], [8.959, 3.717, 23.723], [1.501, 3.562, 17.977], [3.714, 5.445, 19.117], [3.713, 7.819, 23.296], [0.006, 1.095, 16.411], [0.211, 7.821, 23.303], [8.961, 5.158, 22.199], [2.053, 9.955, 20.126], [5.462, 1.274, 23.656], [7.211, 7.818, 23.3], [3.71, 1.313, 21.704], [0.783, 7.925, 18.665], [7.213, 9.285, 21.905], [5.463, 6.524, 23.669], [7.626, 6.848, 15.908], [0.21, 2.57, 23.294], [5.302, 5.656, 17.777], [5.462, 10.402, 22.186], [0.213, 6.569, 21.718], [8.959, 8.969, 23.728], [1.96, 10.405, 22.192], [5.459, 3.716, 23.716], [6.84, 6.184, 19.153], [3.782, 10.249, 18.089], [5.029, 1.842, 16.992], [5.819, 7.912, 19.738], [1.96, 1.278, 23.66], [8.96, 10.406, 22.193], [7.076, 1.008, 16.218], [1.964, 5.159, 22.193], [9.217, 2.903, 19.487], [8.957, 1.275, 23.666], [3.348, 7.308, 18.844], [5.414, 5.192, 20.149], [1.919, 1.885, 16.952], [3.24, 0.426, 15.941], [5.324, 9.134, 14.055], [5.962, 2.652, 19.454], [0.053, 5.106, 18.016], [9.307, 7.248, 15.036], [5.887, 3.948, 16.648], [1.526, 4.626, 14.671], [4.157, 3.859, 15.12], [6.839, 5.217, 14.795], [9.017, 3.989, 18.04], [7.447, 7.771, 17.736], [10.204, 9.278, 14.025], [4.895, 2.305, 13.674], [10.409, 5.753, 13.68], [6.879, 2.689, 14.846], [3.392, 6.387, 15.192], [8.813, 0.365, 15.442], [2.086, 1.514, 11.968], [3.652, 8.919, 15.109], [10.336, 0.098, 12.313]]}, "structure_after_r2SCAN": {"cell_angstrom": [10.5, 10.5, 29.0], "elements": "O Si O Si O O Si Si O Si O Si O O O O Si O O O O Si Si O O O Si O O O O O Si O O O O Si O O O O Si O O Si Si Si O O O Si O O Si O O O O O O Si Si O O O O O Si Si Si Si O O O O O Hf O Hf O Hf O O O O Hf O O O Hf O O O Hf Hf O O O O O Hf O O O Hf O O O O O Hf Hf Hf Hf Hf Hf O O Hf O O O O Hf Hf O Hf O O Hf O Hf O O O O Hf Hf Hf O O O O O Tb Ti O O O Tb O O O Ti O Tb Tb Tb O O O Tb O O", "tags": "110001111000001110101000011001101010100010010100000011001001111111111100121211121111221212211211111221221222122112122122212212122222111122121211111111111111111111111", "positions_angstrom": [[3.558, 3.178, 12.162], [6.882, 2.386, 11.208], [5.775, 4.204, 5.533], [0.482, 7.724, 6.177], [7.397, 4.171, 7.543], [2.644, 3.6, 9.916], [5.652, 10.266, 10.918], [3.616, 7.166, 11.448], [6.551, 3.502, 12.39], [7.151, 4.893, 6.096], [1.87, 5.605, 8.412], [2.647, 4.184, 8.422], [4.549, 8.046, 6.434], [10.038, 4.964, 7.408], [6.992, 2.733, 9.65], [7.335, 5.594, 10.413], [5.84, 5.976, 9.888], [0.224, 9.252, 5.632], [7.963, 7.826, 9.802], [6.677, 8.81, 7.547], [5.582, 1.363, 11.38], [1.114, 0.074, 6.085], [10.056, 5.0, 5.777], [2.691, 8.866, 8.338], [0.391, 0.531, 7.453], [4.975, 4.635, 10.257], [2.728, 4.615, 15.276], [0.072, 7.45, 7.752], [1.223, 1.496, 5.304], [9.975, 5.96, 9.822], [0.105, 2.542, 11.805], [8.544, 4.627, 5.272], [2.822, 9.461, 9.822], [0.797, 4.043, 5.296], [2.962, 5.687, 11.558], [3.434, 2.932, 5.588], [6.877, 10.162, 9.882], [5.918, 7.465, 7.066], [4.088, 4.281, 7.687], [10.306, 6.548, 5.294], [1.255, 7.519, 13.832], [8.363, 1.619, 7.638], [0.286, 5.98, 8.433], [8.116, 1.56, 11.787], [2.669, 10.062, 6.138], [7.3, 3.817, 13.876], [9.507, 0.617, 8.26], [7.537, 9.067, 8.893], [5.611, 6.534, 8.358], [2.092, 7.518, 6.125], [8.942, 9.605, 8.365], [4.738, 3.371, 6.491], [3.115, 0.797, 13.591], [9.73, 1.151, 9.763], [7.131, 2.637, 8.028], [1.788, 3.089, 7.55], [9.168, 6.872, 12.078], [5.706, 2.26, 7.261], [6.842, 6.506, 6.129], [3.837, 7.661, 12.987], [4.376, 9.875, 10.065], [9.674, 1.3, 11.384], [2.787, 7.474, 14.295], [5.089, 7.119, 10.792], [0.886, 10.142, 15.087], [2.56, 8.15, 10.776], [5.806, 9.46, 12.297], [1.946, 0.202, 10.204], [3.597, 4.286, 11.038], [8.656, 6.586, 10.59], [1.808, 2.898, 5.912], [3.081, 8.616, 6.772], [7.442, 2.356, 17.299], [1.679, 8.679, 23.512], [8.437, 5.114, 19.643], [5.179, 8.677, 23.508], [5.436, 0.072, 14.824], [-0.256, 6.154, 19.37], [6.978, -0.089, 17.869], [3.43, 2.279, 23.074], [2.493, 4.603, 16.934], [4.158, 1.347, 18.788], [10.086, -0.066, 17.826], [8.762, 7.797, 19.665], [3.432, 3.749, 21.683], [6.932, 3.748, 21.692], [7.424, 1.458, 19.352], [1.688, 6.236, 23.456], [7.507, 4.999, 17.226], [-0.071, 3.752, 21.695], [6.929, 2.275, 23.078], [6.391, 7.958, 14.716], [5.219, 10.179, 19.859], [8.679, 6.235, 23.463], [3.58, 8.743, 19.414], [-0.14, 9.261, 19.337], [2.935, 2.925, 18.89], [8.5, -0.24, 19.922], [1.487, 4.96, 19.718], [1.683, 3.427, 23.504], [6.933, 1.022, 21.492], [7.068, 8.856, 19.183], [3.438, 6.277, 21.498], [-0.078, 1.026, 21.497], [9.954, 2.791, 16.778], [5.182, 4.866, 21.98], [-0.073, 8.997, 21.698], [6.932, 6.275, 21.501], [8.846, 4.012, 13.781], [3.428, 8.997, 21.691], [8.677, 3.426, 23.512], [1.247, 3.351, 17.823], [3.45, 5.243, 18.951], [3.431, 7.528, 23.084], [-0.183, 0.869, 16.21], [-0.071, 7.53, 23.091], [8.679, 4.867, 21.988], [1.752, 9.67, 19.919], [5.181, 0.983, 23.444], [6.93, 7.527, 23.088], [3.428, 1.022, 21.492], [0.458, 7.676, 18.415], [6.932, 8.994, 21.693], [5.181, 6.233, 23.457], [7.443, 6.619, 15.791], [-0.072, 2.279, 23.082], [5.039, 5.464, 17.625], [5.18, 10.111, 21.975], [-0.068, 6.278, 21.506], [8.677, 8.678, 23.516], [1.678, 10.114, 21.98], [5.177, 3.425, 23.504], [6.582, 5.947, 19.015], [3.497, 10.03, 17.925], [4.797, 1.602, 16.852], [5.518, 7.652, 19.558], [1.678, 0.987, 23.448], [8.678, 10.114, 21.981], [6.902, 0.783, 16.076], [1.682, 4.868, 21.982], [8.968, 2.641, 19.356], [8.676, 0.984, 23.455], [3.026, 7.088, 18.646], [5.159, 4.918, 19.953], [1.687, 1.692, 16.765], [3.043, 0.226, 15.789], [5.184, 8.957, 13.97], [5.708, 2.394, 19.288], [-0.213, 4.878, 17.811], [9.147, 6.987, 14.969], [5.644, 3.709, 16.562], [1.367, 4.345, 14.514], [3.964, 3.595, 15.012], [6.585, 5.035, 14.703], [8.769, 3.738, 17.91], [7.168, 7.546, 17.573], [10.008, 9.037, 13.834], [4.787, 2.09, 13.578], [10.293, 5.566, 13.601], [6.746, 2.5, 14.74], [3.256, 6.117, 14.982], [8.611, 0.144, 15.262], [1.961, 1.512, 11.875], [3.536, 8.674, 15.087], [10.216, 0.005, 12.22]]}, "notes_on_the_results": {"known_limit": "Where our DFT code holds a lanthanide's 4f shell in the core, it uses pslibrary's PAW files with an added f projector. That projector was set by agreement with VASP, so a repeat in VASP isn't wholly independent. "}, "run_times": ["melt and quench of 2 cells with the learned potential PET-MAD, 64 runs (165 atoms): 2,053 to 5,616 s each on 4 vCPUs (AMD EPYC, Intel Xeon).", "r²SCAN relaxation in our DFT code, 128 runs (165 atoms): 130 to 933 s each on 16 vCPUs (AMD EPYC, Intel Xeon).", "HSE06 single point in our DFT code, 4 runs (165 atoms): 661 to 766 s each on 16 vCPUs (AMD EPYC)."]}